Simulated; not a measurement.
{"formula": "Y3C2", "space_group": "R-3c", "property": "plasma frequency and Fermi velocity", "method": {"name": "r²SCAN", "program": "The DFT code and BoltzTraP2 26.3.1", "known_error": "In our tests on 28 metals, its plasma frequencies missed the measured ones by 13% in the median and were mostly too high, most of all in the magnets Fe and FeSn, at 1.7 and 2.6 times the measured."}, "notes": ["BoltzTraP2 interpolated the bands from 344 irreducible k-points. The sums over the Fermi surface are at 300 K, without spin–orbit coupling. The plasma frequency is Drude's, unscreened. All electrons are taken to have one mean free path λ, which isn't calculated. Correlations that make electrons heavier are left out.", "These are the figures of the magnetic order that is given, and can change much with that order."], "caution": "The crystal's structure or ground state is in some doubt; see the notes after the results.", "structure": {"cell": {"a": 6.195, "c": 17.762}, "sites": [["Y", "18e", 0.3127, 0, 0.25], ["C", "12c", 0, 0, 0.1561]], "relaxed_in": "r²SCAN", "starting_structure": "a calculated one from the Alexandria database"}, "values": {"plasma_frequency_eV": 1.88, "rms_fermi_velocity_1e5_m_per_s": 2.47, "resistivity_times_mean_free_path_1e-16_ohm_m2": 38.6, "lowest_plasma_frequency_eV": 1.14, "highest_plasma_frequency_eV": 2.83, "resistivity_times_mean_free_path_along_best_axis_1e-16_ohm_m2": 17.7, "resistivity_times_mean_free_path_along_worst_axis_1e-16_ohm_m2": 95.1, "spin_polarisation_of_current_percent": 1}, "ground_state": {"method": "r²SCAN", "program": "dft", "energy_above_hull_meV_per_atom": 97, "magnetic_order": "ferromagnetic"}, "notes_on_the_results": {"notes": ["The plasma frequency is 1.14 eV in the ab plane and 2.83 along c, with a root mean square of 1.88.", "The resistivity times λ is 95.1 × 10⁻¹⁶ Ω m² in the ab plane and 17.7 along c, with a harmonic mean of 38.6.", "The mean plasma frequency is 1.34 eV for the majority spin and 1.32 eV for the minority spin, which add in squares. In these sums the two spins have 0.30 and 0.14 states per eV and atom, with root-mean-square velocities of 2.14 and 3.04 × 10⁵ m/s. With one relaxation time, the current's spin polarisation is 1%, in favour of the majority spin.", "The remaining notes are on the crystal's structure and ground state.", "Another structure of this formula, one from Alexandria in space group P-3m1, lies 87 meV per atom below the crystal.", "DFT often gives a metal weak moments that the real one lacks, so this one's may not be real."]}, "run_times": {"this_property": ["r²SCAN single point with band energies, 5 runs (10 atoms, 448 k-points, spin-polarised): from 10 s (bands at 49 k-points) to 25 s (bands at 320 k-points) on 16 vCPUs (AMD EPYC), summing to 88 s.", "BoltzTraP2, band interpolation and Boltzmann transport, 3 runs (10 atoms, 6 bands): from 4 s (49 irreducible k-points) to 5 s (146 irreducible k-points) on 4 vCPUs (AMD EPYC), summing to 13 s.", "Together these used 24 vCPU-minutes."]}}